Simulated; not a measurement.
{"formula": "Ca4ZrNb3N8", "space_group": "R-3m", "property": "relaxed structure and formation energy", "method": {"name": "r²SCAN", "program": "dft", "known_error": "On compounds other than oxides and halides in our tests, it missed measured formation enthalpies by 0.06 eV per atom and volumes by 1.6% on average. Its competing phases and elements may have used any of our builds. Put on one zero, their energies agreed within 0.13 meV per atom in nine of ten, but about one magnetic run in fifty ended in another state."}, "notes": ["A learned potential took the relaxation's first steps, and DFT finished it. No distortion of lower symmetry was looked for, except any that an order of spins or orbitals brings, so the crystal may be unstable against one.", "The hull is built from a list of measured and predicted phases of these elements, in the same method. Most of those were relaxed by a learned potential and then loosely by DFT, which in a few left the potential's cell as it was.", "In our tests the cohesive energies of 22 transition metals missed by 0.4 eV per atom on average, and a compound carries its elements' errors in proportion.", "The states at the Fermi level are averaged over about 0.1 eV.", "A label such as Ca1 counts that element's sites, in the structure's order.", "The formation energy is relative to fcc Ca, ω-Zr (lower in r²SCAN than its usual form), bcc Nb and N₂ molecules.", "Our list of phases has no other structure of this formula, so none was compared."], "structure": {"cell": {"a": 6.413, "c": 16.663}, "sites": [["Ca", "3a", 0, 0, 0], ["Ca", "9e", 0.5, 0, 0], ["Zr", "3b", 0, 0, 0.5], ["Nb", "9d", 0.5, 0, 0.5], ["N", "6c", 0, 0, 0.2382], ["N", "18h", 0.1633, 0.8367, 0.0953]], "relaxed_in": "r²SCAN", "before_relaxation": {"source": "a calculated one from the Alexandria database", "space_group": "R-3m", "cell": {"a": 6.455, "c": 16.78}, "sites": [["Ca", "3a", 0, 0, 0], ["Ca", "9e", 0.5, 0, 0], ["Zr", "3b", 0, 0, 0.5], ["Nb", "9d", 0.5, 0, 0.5], ["N", "6c", 0, 0, 0.2389], ["N", "18h", 0.1634, 0.8366, 0.0947]]}}, "values": {"formation_energy_eV_per_atom": -1.469, "energy_above_hull_meV_per_atom": 22, "cohesive_energy_eV_per_atom": 5.95, "band_gap_eV": 0.0, "states_at_fermi_level_per_eV_per_atom": 0.31, "unenhanced_sommerfeld_coefficient_mJ_per_K2_per_mol_of_atoms": 0.72, "density_g_per_cm3": 5.39, "volume_Å3_per_atom": 12.36, "magnetic_order": "none", "dimensions_of_bonding": 3, "is_polar": false, "nearest_neighbours_Å": {"Nb–N": 2.18, "Zr–N": 2.23, "Ca–N": 2.41}, "neighbours": {"Ca1": "6 N at 2.41 Å [CaN₆ octahedron, angles 81 to 99°]", "Ca2": "6 N (2 at 2.44 and 4 at 2.45 Å) [CaN₆ octahedron, angles 82 to 98°]", "Zr": "6 N at 2.23 Å and 6 Nb at 3.21 Å [ZrN₆ octahedron, angles 86 to 94°]", "Nb": "6 N (4 at 2.18 and 2 at 2.20 Å), 4 Nb at 3.21 Å and 2 Zr at 3.21 Å [NbN₆ octahedron, angles 86 to 94°]", "N1": "3 Nb at 2.20 Å and 3 Ca at 2.44 Å", "N2": "2 Nb at 2.18 Å, 1 Zr at 2.23 Å and 3 Ca (1 at 2.41 and 2 at 2.45 Å)"}, "shortest_distances_of_other_pairs_Å": {"Ca–Ca": 3.21, "Ca–Zr": 3.34, "Ca–Nb": 3.34}, "lowest_mixture_of_other_formulas": [{"formula": "Ca2NbN3", "space_group": "Cmc2_1", "share_of_atoms": 0.562, "formation_energy_eV_per_atom": -1.413, "structure_is_from": "our own calculations"}, {"formula": "CaZrNb2N4", "space_group": "Pnnm", "share_of_atoms": 0.375, "formation_energy_eV_per_atom": -1.562, "structure_is_from": "our own calculations"}, {"formula": "CaZrN2", "space_group": "R-3m", "share_of_atoms": 0.062, "formation_energy_eV_per_atom": -1.767, "structure_is_from": "the Materials Project"}], "energy_above_that_mixture_meV_per_atom": 22}, "notes_on_the_results": {"notes": ["Through its 6 N, Ca1 shares edges with 6 Ca and 6 Nb, and corners with 6 Zr. Through its 6 N, Ca2 shares edges with 6 Ca, 2 Zr and 4 Nb, and corners with 6 Nb. Through its 6 N, Zr shares edges with 6 Ca and 6 Nb, and corners with 6 Ca. Through its 6 N, Nb shares edges with 6 Ca, 2 Zr and 4 Nb, and corners with 6 Ca.", "No lower state came from starting with parallel or opposed spins."]}, "run_times": {"relaxation_and_ground_state": ["The learned potential PET-MAD, first guess at the structure, which DFT may not use (16 atoms): 11 s on 4 vCPUs (Intel Xeon).", "r²SCAN single point, 6 runs (16 atoms): from 13 s (196 k-points, light settings) to 33 s (196 k-points, spin-polarised, light settings) on 4 vCPUs, summing to 2.1 min.", "r²SCAN single point, 6 runs: from 15 s (16 atoms, 11×11×11 k-mesh) to 55 s (32 atoms, 108 k-points, spin-polarised, light settings) on 16 vCPUs (AMD EPYC), summing to 3.0 min.", "r²SCAN relaxation, 2 runs (16 atoms): 12 s (6×6×6 k-mesh, 6 steps) and 23 s (11×11×11 k-mesh, 4 steps) on 16 vCPUs (AMD EPYC).", "r²SCAN single point with band energies (16 atoms, 6×6×6 k-mesh, bands at 116 k-points): 16 s on 16 vCPUs (AMD EPYC).", "Together these used 71 vCPU-minutes."]}}